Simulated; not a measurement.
{"formula": "SrLa2Mn2O7", "space_group": "I4/mmm", "property": "relaxed structure and formation energy", "method": {"name": "r²SCAN+U (U = 1.7 eV on Mn)", "program": "dft", "known_error": "On oxides and halides with a U in our tests, it missed measured formation enthalpies by 0.03 eV per atom and volumes by 1% on average. Its competing phases and elements may have used any of our builds. Put on one zero, their energies agreed within 0.13 meV per atom in nine of ten, but about one magnetic run in fifty ended in another state."}, "notes": ["A learned potential took the relaxation's first steps, and DFT finished it. No distortion of lower symmetry was looked for, except any that an order of spins or orbitals brings, so the crystal may be unstable against one.", "The hull is built from a list of measured and predicted phases of these elements, in the same method. Most of those were relaxed by a learned potential and then loosely by DFT, which in a few left the potential's cell as it was.", "The energies of the metals with a U, and of O₂, F₂ and Cl₂, each have a shift that is fitted to measured formation enthalpies.", "The states at the Fermi level are averaged over about 0.1 eV.", "A label such as O1 counts that element's sites, in the structure's order.", "The formation energy is relative to fcc Sr (ferromagnetic in r²SCAN, unlike the real metal; the moments lower that metal by about 8 meV per Sr atom), double hcp La, Mn's fitted energy and O₂'s fitted energy.", "r²SCAN+U can choose the wrong magnetic order, or give one to a crystal that really has none."], "caution": "Some of these results are doubtful; see the notes after them.", "structure": {"cell": {"a": 3.895, "c": 20.612}, "sites": [["Sr", "2a", 0, 0, 0], ["La", "4e", 0, 0, 0.1808], ["Mn", "4e", 0, 0, 0.4044], ["O", "2b", 0, 0, 0.5], ["O", "4e", 0, 0, 0.2954], ["O", "8g", 0, 0.5, 0.1023]], "relaxed_in": "r²SCAN+U (U = 1.7 eV on Mn)", "before_relaxation": {"source": "a guess, made by putting other elements into another crystal's structure, and relaxing or resizing it with learned potentials", "space_group": "I4/mmm", "cell": {"a": 3.885, "c": 20.489}, "sites": [["Sr", "2a", 0, 0, 0], ["La", "4e", 0, 0, 0.1809], ["Mn", "4e", 0, 0, 0.4048], ["O", "2b", 0, 0, 0.5], ["O", "4e", 0, 0, 0.2957], ["O", "8g", 0, 0.5, 0.1018]]}}, "values": {"formation_energy_eV_per_atom": -3.021, "energy_above_hull_meV_per_atom": 5, "band_gap_eV": 0.0, "states_at_fermi_level_per_eV_per_atom": 0.08, "unenhanced_sommerfeld_coefficient_mJ_per_K2_per_mol_of_atoms": 0.19, "density_g_per_cm3": 6.24, "volume_Å3_per_atom": 13.03, "magnetic_order": "ferromagnetic", "kind_of_order_is_decided_in_this_method": false, "net_moment_μB_per_formula_unit": 8.0, "dimensions_of_bonding": 3, "is_polar": false, "nearest_neighbours_Å": {"Mn–O": 1.95, "La–O": 2.36, "Sr–O": 2.75}, "neighbours": {"Sr": "12 O (4 at 2.75 and 8 at 2.87 Å) [SrO₁₂ cuboctahedron]", "La": "9 O (1 at 2.36, 4 at 2.53 and 4 at 2.80 Å)", "Mn": "6 O (4 at 1.95, 1 at 1.97 and 1 at 2.25 Å) [MnO₆ octahedron, uneven bonds, angles 86 to 94°]", "O1": "2 Mn at 1.97 Å (180° apart) and 4 Sr at 2.75 Å", "O2": "1 Mn at 2.25 Å and 5 La (1 at 2.36 and 4 at 2.80 Å)", "O3": "2 Mn at 1.95 Å (172° apart), 2 La at 2.53 Å and 2 Sr at 2.87 Å"}, "shortest_distances_of_other_pairs_Å": {"La–Mn": 3.27, "Sr–Mn": 3.39, "Sr–La": 3.73, "Sr–Sr": 3.9, "La–La": 3.9, "Mn–Mn": 3.9}, "lowest_mixture_of_other_formulas": [{"formula": "SrLaMnO4", "space_group": "Cmmm", "share_of_atoms": 0.583, "formation_energy_eV_per_atom": -3.037, "structure_is_from": "our own calculations"}, {"formula": "LaMnO3", "space_group": "Pnma", "share_of_atoms": 0.417, "formation_energy_eV_per_atom": -3.01, "structure_is_from": "the Materials Project"}], "energy_above_that_mixture_meV_per_atom": 5}, "notes_on_the_results": {"notes": ["Through its 12 O, Sr shares faces with 4 Sr, 2 La and 8 Mn, and corners with 4 Sr and 8 La. Through its 9 O, La shares faces with 1 Sr, 4 La and 4 Mn, edges with 4 La, and corners with 4 Sr, 4 La and 1 Mn. Through its 6 O, Mn shares faces with 4 Sr and 4 La, and corners with 1 La and 5 Mn (Mn–O–Mn 172 to 180°).", "Another structure of this formula, one from the Materials Project in space group I4mm, lies 9 meV per atom above the crystal.", "The relaxed crystal is itself among the listed phases, one built by analogy with a form of SrLa₂Al₂O₇.", "The magnetic order is undecided, since the lowest states are too close to rank with confidence.", "The Mn ions lie on a symmetry axis and, by a rough count from the net moment, may have their d level partly filled, and no run started from a Jahn–Teller distortion that alternates from ion to ion. So r²SCAN+U could have missed a gap that needs such a distortion, or an order of the orbitals or charges.", "Occupations of the d shells' natural orbitals, out of 1 for each spin, with U = 1.7 eV on Mn: Mn, majority 0.99 × 3, 0.82, 0.69 and minority 0.20, 0.17, 0.08 × 3.", "The electrons with a U may settle in several states, and this is the lowest that a search found in this cell.", "The crystal comes out as a metal with its U, which suits insulators: a U favours moments, and an order of charges or orbitals that would open a gap can be missed."]}, "run_times": {"relaxation_and_ground_state": ["The learned potential PET-OMat, first guess at the structure, which DFT may not use (12 atoms): 11 s on 4 vCPUs (AMD EPYC).", "r²SCAN+U single point, 7 runs (12 atoms, spin-polarised): from 9 s (64 k-points) to 20 s (243 k-points, light settings) on 4 vCPUs (AMD EPYC), summing to 86 s.", "r²SCAN+U single point, 10 runs (spin-polarised): from 10 s (24 atoms, 100 k-points, light settings) to 19 s (24 atoms, 392 k-points) on 16 vCPUs (AMD EPYC), summing to 2.3 min.", "r²SCAN+U search for the lowest filling of the orbitals, 2 runs (12 atoms, 25 k-points, spin-polarised, light settings): 8 to 95 s each on 4 vCPUs (AMD EPYC).", "r²SCAN+U relaxation, 5 runs (spin-polarised): from 15 s (12 atoms, 256 k-points, 6 steps) to 46 s (24 atoms, 392 k-points, 5 steps) on 16 vCPUs (AMD EPYC), summing to 2.1 min.", "r²SCAN+U single point with band energies, 2 runs (12 atoms, 784 k-points, spin-polarised): 12 s (bands at 10 k-points) and 24 s (bands at 157 k-points) on 16 vCPUs (AMD EPYC).", "Together these used 95 vCPU-minutes."]}}